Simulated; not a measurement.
{"formula": "Ti2TaGe2", "space_group": "P4/mbm", "property": "orbital make-up of the electronic states", "method": {"name": "r²SCAN, with Löwdin's projections of the states", "program": "our DFT code", "known_error": "In our tests on 61 crystals, our DFT code and VASP agreed within 0.05 eV on a centre and 1 point on a share nine times in ten, but another choice of orbitals often changes a share by 10 to 60% of itself, and typically moves a centre by 0.1 eV, or by 0.3 for an early metal's d and 0.7 for a metal's p."}, "notes": ["Our DFT code projects the states on free atoms' orbitals, made orthogonal by Löwdin's method, and our own script averages over energy, so counts and shares are approximate.", "A shell's centre is the mean energy of the middle 80% of its filled states, over all its element's atoms, and its marks are the means around their 10% and 90% points. Its count includes its share of the bonds, so a formally empty shell has one too.", "Energies are from the Fermi level, and states are counted down to −17 eV. A shell may have gaps between its marks, so its centre is a mean and needn't be a level. Weight in a distant band can pull a mark far out, and the centre too.", "Densities of states are of both spins, and are converged to about 5%, except beside narrow peaks and in dips. Those at the Fermi level are averaged over about 0.1 eV, so beside a steep edge they take in its tail.", "The rest of the states lies in shells that aren't named, such as most elements' outer s, or in no orbital, as between the atoms. Most metals' empty p shells aren't projected on, so their neighbours' counts and shares take in part of that weight.", "These states are calculated without spin–orbit coupling, which would split Ta 5d."], "structure": {"cell": {"a": 6.8, "c": 3.463}, "sites": [["Ti", "4g", 0.1705, 0.6705, 0], ["Ta", "2b", 0, 0, 0.5], ["Ge", "4h", 0.3688, 0.8688, 0.5]], "relaxed_in": "r²SCAN", "starting_structure": "a calculated one from the Open Quantum Materials Database"}, "values": {"filled_shells": {"Ti 3d": {"electrons_per_atom": 3.0, "centre_eV": -1.81, "lower_mark_eV": -5.2, "upper_mark_eV": -0.4}, "Ta 5d": {"electrons_per_atom": 4.1, "centre_eV": -1.89, "lower_mark_eV": -5.4, "upper_mark_eV": -0.5}, "Ge 4s": {"electrons_per_atom": 1.3, "centre_eV": -9.53, "lower_mark_eV": -11.4, "upper_mark_eV": -5.9}, "Ge 4p": {"electrons_per_atom": 3.0, "centre_eV": -3.58, "lower_mark_eV": -6.6, "upper_mark_eV": -1.6}}, "states_at_the_fermi_level_per_eV_per_atom": 0.43, "mean_states_per_eV_per_atom_in_ranges_from_the_fermi_level": {"−1.5 to 0 eV": 0.79, "−0.3 to 0 eV": 0.51, "0 to 0.3 eV": 0.36, "0 to 1.5 eV": 0.55}, "shares_at_the_fermi_level_percent": {"Ti 3d": 62, "Ta 5d": 26, "Ge 4p": 9, "the rest": 3}, "states_at_the_fermi_level_per_eV_per_atom_of_its_element": {"Ti 3d": 0.67, "Ta 5d": 0.55, "Ge 4s": 0.005, "Ge 4p": 0.093}}, "ground_state": {"method": "r²SCAN", "program": "our DFT code", "energy_above_hull_meV_per_atom": 0, "magnetic_order": "none"}, "notes_on_the_results": {"notes": ["Within 1.5 eV of the Fermi level the density of states, per eV and atom and averaged over about 0.1 eV, is highest (1.21) at −1.30 eV. It stays above half of that from −1.83 to −0.33 eV, which reaches beyond those 1.5 eV. Within 1.5 eV of the Fermi level it is lowest (0.28) at +0.55 eV."]}, "run_times": {"this_property": ["Our DFT code, r²SCAN single point with density of states (10 atoms, 250 k-points, 1,900-point k-mesh for the density of states): 18 s on 16 vCPUs (AMD EPYC)."]}}